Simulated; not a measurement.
{"formula": "Cs2SnP2Se6", "space_group": "P2_1/c", "property": "relaxed structure and ground state", "method": {"name": "vdW-DF3-opt2", "program": "VASP 6.6.1", "in_general": "The crystal is relaxed with density functional theory in VASP, a plane-wave PAW code, using vdW-DF3-opt2, a nonlocal van der Waals functional, with spin. DFT starts from a learned potential's guess (PET-MAD or PET-OMat) where that lies near the starting structure, and from the starting structure too where the guess goes far. A few collinear magnetic orders are tried wherever a moment survives, and the relaxation keeps the starting symmetry unless such an order lowers it. All this is at 0 K, for perfectly ordered crystals, without zero-point energy, spin–orbit coupling or a Hubbard U. VASP gives the energies, forces and stresses, and our own optimiser moves the atoms and the cell, with the stress corrected for the finite cutoff."}, "structure": {"cell": {"a": 10.117, "b": 12.978, "c": 10.847, "beta": 93.99}, "sites": [["Cs", "4e", 0.1159, 0.1659, 0.0997], ["Cs", "4e", 0.3468, 0.6569, 0.8465], ["Sn", "4e", 0.2754, 0.0166, 0.7317], ["P", "4e", 0.0259, 0.0399, 0.4112], ["P", "4e", 0.4722, 0.5805, 0.468], ["Se", "4e", 0.0072, 0.5809, 0.7647], ["Se", "4e", 0.1309, 0.6592, 0.1195], ["Se", "4e", 0.2233, 0.1069, 0.4406], ["Se", "4e", 0.2511, 0.578, 0.4662], ["Se", "4e", 0.4346, 0.1922, 0.9032], ["Se", "4e", 0.4612, 0.0951, 0.2204]], "relaxed_in": "vdW-DF3-opt2", "starting_structure": "a measured one from the Crystallography Open Database", "before_relaxation": {"space_group": "P2_1/c", "cell": {"a": 10.23, "b": 12.99, "c": 10.95, "beta": 94.53}, "sites": [["Cs", "4e", 0.114, 0.1658, 0.0978], ["Cs", "4e", 0.3426, 0.6563, 0.8407], ["Sn", "4e", 0.2774, 0.0184, 0.7303], ["P", "4e", 0.022, 0.0396, 0.4123], ["P", "4e", 0.4707, 0.5792, 0.4663], ["Se", "4e", 0.0004, 0.5792, 0.7695], ["Se", "4e", 0.1366, 0.6526, 0.1178], ["Se", "4e", 0.2126, 0.1068, 0.4346], ["Se", "4e", 0.2551, 0.5718, 0.4591], ["Se", "4e", 0.4426, 0.1911, 0.9076], ["Se", "4e", 0.4643, 0.094, 0.217]]}}, "values": {"volume_Å3_per_atom": 32.29, "density_g_per_cm3": 4.3, "formation_energy_eV_per_atom": -0.599, "band_gap_eV": 1.58, "least_direct_gap_eV": 1.62, "magnetic_order": "none"}, "measured": ["Measured at 293 K: a = 10.230 Å, b = 12.990 Å, c = 10.950 Å and β = 94.53° (Haynes et al., Journal of the American Chemical Society, 2017; COD 4131436). The relaxed volume is 2.1% smaller. In the measured cell, the relaxed fractional coordinates put every atom within 0.13 Å of its measured place."], "notes_on_the_results": {"notes": ["Relaxed Cs₂SnP₂Se₆: space group P2_1/c, 44 atoms in the primitive cell, 32.29 Å³ per atom, 4.30 g/cm³", "Neighbours: Cs1 has 11 Se at 3.62 to 4.21 Å and 1 P at 3.92 Å [2 more P at 4.40 to 4.42 Å]. Cs2 has 10 Se at 3.62 to 4.30 Å and 2 P at 3.84 and 4.23 Å [1 more P at 4.49 Å]. Sn has 6 Se at 2.85 to 3.37 Å. P1 and P2 have 3 Se at 2.18 to 2.24 Å, 1 P at 2.26 to 2.28 Å and 1 Cs at 3.84 to 3.92 Å. Se1, Se2 and Se4 have 1 P at 2.22 to 2.24 Å, 1 Sn at 2.85 to 2.98 Å (P–Se–Sn 80 to 82°) and 4 Cs at 3.62 to 4.30 Å. Se3, Se5 and Se6 have 1 P at 2.18 to 2.20 Å, 1 Sn at 3.05 to 3.37 Å and 3 Cs at 3.62 to 4.00 Å. The shortest Sn–P distance is 3.38 Å.", "Formation energy: −0.599 eV per atom, from bcc Cs (space group Im-3m), white Sn (space group I4_1/amd; vdW-DF3-opt2 puts this form 13 meV per atom lower than grey Sn), black P (space group Cmce; measured enthalpies usually start from red P or else from white P, which lies higher) and trigonal Se (space group P3_121).", "Magnetism: no moments survive from a start with parallel spins.", "Band gap (vdW-DF3-opt2): 1.58 eV, indirect, from a point near k = (0.27, 0, −0.23) to Γ. At their nearest, the two edges' k-points lie 0.21 Å⁻¹ apart. The least direct gap is 1.62 eV, at Γ. Here k is in the reciprocal axes of the conventional cell."]}, "run_times": {"this_calculation": ["The learned potential PET-MAD, first guess at the structure, which DFT may not use (44 atoms): 12 s on 4 vCPUs (AMD EPYC).", "VASP, vdW-DF3-opt2 single point, 2 runs (44 atoms): 5.8 min (4 k-points, spin-polarised, light settings) and 7.7 min (16 k-points) on 32 vCPUs (Intel Xeon).", "The learned potential PET-OMat, finite-difference Hessian to precondition DFT's relaxation (44 atoms): 18 s on 4 vCPUs (AMD EPYC).", "VASP, vdW-DF3-opt2 relaxation (44 atoms, 4 k-points, 5 steps): 17 min on 32 vCPUs (Intel Xeon).", "VASP, vdW-DF3-opt2 single point with band energies (44 atoms, 8 k-points, bands at 73 k-points): 45 min on 32 vCPUs (Intel Xeon).", "Together these used 40 vCPU-hours."]}}